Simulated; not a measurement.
{"formula": "C17H16O3", "space_group": "Pc", "property": "orbital make-up of the electronic states", "method": {"name": "r²SCAN+rVV10, with Löwdin's projections of the states", "program": "our DFT code", "known_error": "In our tests on 61 crystals, our DFT code and VASP agreed within 0.05 eV on a centre and 1 point on a share nine times in ten, but another choice of orbitals often changes a share by 10 to 60% of itself, and typically moves a centre by 0.1 eV, or by 0.3 for an early metal's d and 0.7 for a metal's p."}, "notes": ["Our DFT code projects the states on free atoms' orbitals, made orthogonal by Löwdin's method, and our own script averages over energy, so counts and shares are approximate.", "A shell's centre is the mean energy of the middle 80% of its filled states, over all its element's atoms, and its marks are the means around their 10% and 90% points. Its count includes its share of the bonds, so a formally empty shell has one too.", "Energies are from the valence-band top, and states are counted down to −12 eV. A shell may have gaps between its marks, so its centre is a mean and needn't be a level. Weight in a distant band can pull a mark far out, and the centre too.", "The shares of the highest filled and the lowest empty state are means over any states that are degenerate with them. Those within 0.3 eV can differ, since a flatter band nearby can outweigh that state.", "The rest of the states lies in shells that aren't named, such as most elements' outer s, or in no orbital, as between the atoms.", "The remaining notes are on the crystal's structure and ground state.", "In a crystal of molecules, the gap in r²SCAN+rVV10 was typically 35 to 45% narrower than by G₀W₀ in our tests."], "caution": "Some of these results are doubtful; see the notes after them.", "structure": {"cell": {"a": 10.27, "b": 5.616, "c": 10.997, "beta": 95.64}, "sites": [["C", "2a", 0, 0.0078, 0], ["C", "2a", 0.012, 0.1993, 0.5698], ["C", "2a", 0.0895, 0.0584, 0.9172], ["C", "2a", 0.115, 0.3542, 0.5558], ["C", "2a", 0.1931, 0.0972, 0.405], ["C", "2a", 0.2078, 0.3061, 0.4745], ["C", "2a", 0.3203, 0.4702, 0.4589], ["C", "2a", 0.3696, 0.4303, 0.3345], ["C", "2a", 0.3932, 0.1682, 0.3167], ["C", "2a", 0.453, 0.0937, 0.1999], ["C", "2a", 0.5551, 0.084, 0.7465], ["C", "2a", 0.5667, 0.0732, 0.8737], ["C", "2a", 0.6295, 0.245, 0.6881], ["C", "2a", 0.6513, 0.2177, 0.9454], ["C", "2a", 0.7148, 0.3963, 0.7595], ["C", "2a", 0.7258, 0.3827, 0.8868], ["C", "2a", 0.866, 0.284, 0.2672], ["H", "2a", 0.0807, 0.217, 0.8607], ["H", "2a", 0.1235, 0.5193, 0.6075], ["H", "2a", 0.2911, 0.3447, 0.9694], ["H", "2a", 0.2981, 0.493, 0.2612], ["H", "2a", 0.3779, 0.0207, 0.1331], ["H", "2a", 0.4002, 0.435, 0.5304], ["H", "2a", 0.4609, 0.4754, 0.8268], ["H", "2a", 0.4961, 0.2487, 0.1589], ["H", "2a", 0.6218, 0.2605, 0.5893], ["H", "2a", 0.6602, 0.2087, 0.0441], ["H", "2a", 0.7909, 0.4995, 0.9425], ["H", "2a", 0.8093, 0.1721, 0.324], ["H", "2a", 0.9121, 0.1732, 0.2028], ["H", "2a", 0.9416, 0.3783, 0.3257], ["H", "2a", 0.9189, 0.1287, 0.0073], ["H", "2a", 0.9405, 0.2424, 0.6326], ["O", "2a", 0.2764, 0.0333, 0.3203], ["O", "2a", 0.4844, 0.0901, 0.4179], ["O", "2a", 0.7834, 0.4458, 0.1962]], "relaxed_in": "r²SCAN+rVV10", "starting_structure": "a measured one from the Crystallography Open Database"}, "values": {"filled_shells": {"C 2p": {"electrons_per_atom": 2.8, "centre_eV": -5.22, "lower_mark_eV": -9.6, "upper_mark_eV": -1.4}, "H 1s": {"electrons_per_atom": 0.7, "centre_eV": -5.81, "lower_mark_eV": -10.0, "upper_mark_eV": -3.1}, "O 2p": {"electrons_per_atom": 4.3, "centre_eV": -4.92, "lower_mark_eV": -9.4, "upper_mark_eV": -1.4}}, "shares_within_0.3_eV_of_the_valence_band_top_percent": {"C 2p": 61, "O 2p": 34, "H 1s": 3, "the rest": 1}, "shares_within_0.3_eV_of_the_conduction_band_bottom_percent": {"C 2p": 86, "H 1s": 5, "O 2p": 1, "the rest": 8}, "shares_of_the_highest_filled_state_percent": {"C 2p": 62, "O 2p": 34, "H 1s": 3, "the rest": 1}, "shares_of_the_lowest_empty_state_percent": {"C 2p": 85, "H 1s": 7, "the rest": 8}}, "ground_state": {"method": "r²SCAN+rVV10", "program": "our DFT code", "energy_above_hull_meV_per_atom": 189, "magnetic_order": "none"}, "notes_on_the_results": {"notes": ["What a shell has below the lowest energy that is counted, as in the 2s bands of N, O and F, is left out, so its count can be short. That limit may run through a band here, so the marks and centres of H 1s may depend on it.", "The remaining notes are on the crystal's structure and ground state.", "Its volume ends 6% smaller than in the measured structure from which it began. The calculation leaves out thermal and zero-point expansion."]}, "run_times": {"this_property": ["Our DFT code, r²SCAN+rVV10 single point with density of states (72 atoms, 45 k-points, 300-point k-mesh for the density of states): 3.8 min on 16 vCPUs (AMD EPYC)."]}}